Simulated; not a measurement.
{"formula": "Mn", "space_group": "Im-3m", "property": "magnetic ground state among collinear orders", "method": {"name": "r²SCAN", "program": "dft", "known_error": "On metals of V to Ni other than oxides and halides in our tests, it told rightly whether a magnet has a net moment or is an antiferromagnet in 82 of 96, made strong magnets' net moments 14% too large on average, and gave moments to 13 of 22 that have no magnetic order. Its competing phases and elements may have used any of our builds. Put on one zero, their energies agreed within 0.13 meV per atom in nine of ten, but about one magnetic run in fifty ended in another state."}, "notes": ["The moments are spins alone, and a site's is that within a sphere whose radius is about 0.4 of its atom's shortest bond.", "Plain r²SCAN's moments in the antiferromagnetic metals that we tested were about right where the measured ones are large, but 1 to 2 μB too high where those are about 2 μB or less. Plain r²SCAN also gives moments, small or large, to many metals that have no magnetic order.", "r²SCAN's large moments on Mn made several metals' volumes over 5% too large in our tests."], "caution": "Some of these results are doubtful; see the notes after them.", "values": {"magnetic_order": "antiferromagnetic", "kind_of_order_is_decided_in_this_method": true, "net_moment_μB_per_formula_unit": 0.0, "site_moments_μB": {"Mn": [3.84, -3.84]}, "list_of_orders": [{"order": "the ground state's order (spins opposed in all of the Mn–Mn pairs at 2.69 Å, none at 4.39 Å and all at 5.14 Å)", "energy_meV_per_magnetic_atom": -273}, {"order": "spins opposed in half of the Mn–Mn pairs at 2.69 Å, 1/3 at 4.39 Å and 1/3 at 5.14 Å", "energy_meV_per_magnetic_atom": -135}, {"order": "spins opposed in half of the Mn–Mn pairs at 2.69 Å, 2/3 at 4.39 Å and half at 5.14 Å", "energy_meV_per_magnetic_atom": -128}, {"order": "spins opposed in half of the Mn–Mn pairs at 2.69 Å, 1/3 at 4.39 Å and 2/3 at 5.14 Å", "energy_meV_per_magnetic_atom": -118}, {"order": "parallel spins", "energy_meV_per_magnetic_atom": 0}]}, "structure": {"cell": {"a": 3.102}, "sites": [["Mn", "2a", 0, 0, 0]], "relaxed_in": "r²SCAN", "starting_structure": "a calculated one from the Open Quantum Materials Database"}, "ground_state": {"method": "r²SCAN", "program": "dft", "energy_above_hull_meV_per_atom": 0}, "notes_on_the_results": {"notes": ["By their coarse meshes of k-points, the list's energies can be several meV off.", "The crystal's relaxation began in space group P6/mmm with 3 atoms in the primitive cell, and didn't keep that symmetry, though it ended within 0.03 Å of some that it had lacked.", "Spins are opposed in all of the Mn–Mn pairs at 2.69 Å and in none at 3.10 Å. The spins form alternating (100) layers, 1.6 Å apart. In the usual hexagonal axes of the undistorted crystal, they are (201) layers.", "This is the lowest state found from 24 collinear starts. The list's distances and energies, per Mn, are from rougher runs with fewer k-points, on one structure close to the final one. With the two compared states relaxed and with the full k-points, this state lies 424 meV per Mn below the state that parallel spins led to. Some spins of a parallel start turned over by themselves, so there is no relaxed parallel state to compare with. In the list, the lowest state with parallel spins has a net 3.8 μB per formula unit, and the compared run has 0.0.", "Parallel spins lie far closer to this order in the list, so they have a lower state than the one that was relaxed. The final difference is then too large for a coupling of the spins."]}}